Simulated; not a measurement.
{"formula": "Hf2Al3Ge3", "space_group": "P-4m2", "property": "plasma frequency and Fermi velocity", "method": {"name": "r²SCAN", "program": "The DFT code and BoltzTraP2 26.3.1", "known_error": "In our tests on 28 metals, its plasma frequencies missed the measured ones by 13% in the median and were mostly too high, most of all in the magnets Fe and FeSn, at 1.7 and 2.6 times the measured."}, "notes": ["BoltzTraP2 interpolated the bands from 936 irreducible k-points. The sums over the Fermi surface are at 300 K, without spin–orbit coupling. The plasma frequency is Drude's, unscreened. All electrons are taken to have one mean free path λ, which isn't calculated. Correlations that make electrons heavier are left out."], "values": {"plasma_frequency_eV": 4.66, "rms_fermi_velocity_1e5_m_per_s": 5.87, "resistivity_times_mean_free_path_1e-16_ohm_m2": 14.5, "lowest_plasma_frequency_eV": 4.48, "highest_plasma_frequency_eV": 4.75, "resistivity_times_mean_free_path_along_best_axis_1e-16_ohm_m2": 13.9, "resistivity_times_mean_free_path_along_worst_axis_1e-16_ohm_m2": 15.7}, "structure": {"cell": {"a": 3.844, "c": 9.206}, "sites": [["Hf", "2g", 0, 0.5, 0.2571], ["Al", "1a", 0, 0, 0], ["Al", "1b", 0.5, 0.5, 0], ["Al", "1c", 0.5, 0.5, 0.5], ["Ge", "1d", 0, 0, 0.5], ["Ge", "2g", 0, 0.5, 0.7748]], "relaxed_in": "r²SCAN", "starting_structure": "a calculated one, made by putting other elements into a structure from the Materials Project or the Crystallography Open Database and relaxing it with the learned potential PET-OMat"}, "ground_state": {"method": "r²SCAN", "program": "dft", "energy_above_hull_meV_per_atom": 78, "magnetic_order": "none"}, "notes_on_the_results": {"notes": ["The plasma frequency is 4.75 eV in the ab plane and 4.48 along c, with a root mean square of 4.66. On their own k-mesh, these sums have 0.41 states per eV and atom at the Fermi level.", "The resistivity times λ is 13.9 × 10⁻¹⁶ Ω m² in the ab plane and 15.7 along c, with a harmonic mean of 14.5."]}, "run_times": {"this_property": ["r²SCAN single point with band energies, 2 runs (8 atoms, 294 k-points): 17 s (bands at 72 k-points) and 25 s (bands at 147 k-points) on 4 vCPUs.", "r²SCAN single point with band energies, 5 runs (8 atoms, 294 k-points): from 13 s (bands at 320 k-points) to 61 s (bands at 360 k-points) on 16 vCPUs (AMD EPYC), summing to 1.9 min.", "BoltzTraP2, band interpolation and Boltzmann transport, 4 runs (8 atoms): from 7 s (4 bands, 147 irreducible k-points) to 19 s (5 bands, 936 irreducible k-points) on 4 vCPUs (Intel Xeon), summing to 41 s.", "Together these used 37 vCPU-minutes."]}}